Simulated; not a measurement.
{"material": "amorphous Zr₄₃Hf₂₉Ta₂₈ oxide", "family": "optical oxide films and glasses", "design": {"base": "Zr", "second": "Ta", "second_percent": 28, "third": "Hf", "third_percent": 29, "fourth": null, "fourth_percent": 0}, "nominal_atomic_percent": {"Hf": 9.24, "O": 68.15, "Ta": 8.92, "Zr": 13.69}, "method": "One cell of this glass, which learned potentials quenched from the melt and DFT then relaxed. One cell's values scatter about the glass's. Springs kept the hot anions from pairing. So fast a quench leaves more disorder than a real glass has, and the composition may really crystallise or unmix. VASP then calculated the cells in r²SCAN+rVV10 at one k-point, without spin. A cell counts as relaxed if no force is over 0.15 eV/Å. A learned potential proposes how the ions follow a strain or a field, and directions in which it slides are pinned. That can leave one cell's modulus a fifth too high. The moduli are Voigt's averages, an upper bound. Neighbours are counted within 1.32 times the cation's usual distance to its three nearest anions, and their means are over the cations. The mean bond length averages each kind of bond's median. The formation energy is from the elements' crystals and molecules, whose runs had their own cutoff and k-meshes, with no correction. The electrons' responses are plain r²SCAN's. The spectrum is of independent electrons on a finer mesh, with the empty bands raised by HSE06's shift. Tauc's line is fitted where α is 30,000 to 200,000 per cm, and no gap is given where it ends well below the cells' lowest transitions. The index is at 633 nm, from ε∞ in a finite field, with that spectrum's dispersion.", "check_against_measurements": {"summary": "Against measurements on dense films and bulk glasses of oxides and oxynitrides, this method's mean error, and its root-mean-square error in a change, were: density 1% low and 5% (45 cases); Young's modulus 18% low and 21% (29 cases); index 1% high and 3% (34 cases); dielectric constant κ 3% low and 37% (76 cases); Tauc gap 13% low and 23% (31 cases, and 1 with no value). Over amorphous materials of all sorts, they were 1% high and 2% for 50 bond lengths, and 1% high and 13% for 53 coordination numbers. No formation energy or thermal conductivity was compared.", "properties": {"density": {"bar": "met", "least_change_taken_as_resolved": "12%"}, "Young's modulus": {"bar": "missed, with an error in a change of 21% (23% among films), against a bar of 11% and 64% for predicting no change", "least_change_taken_as_resolved": "26%"}, "refractive index": {"bar": "missed, with an error in a change of 4.1% among films, against a bar of 3.5% and 19% for predicting no change", "least_change_taken_as_resolved": "7%"}, "dielectric constant κ": {"bar": "missed, with an error in a change of 37% (45% among films), against a bar of 15% and 90% for predicting no change", "least_change_taken_as_resolved": "57%"}, "Tauc gap": {"bar": "missed, with an error in a change of 23%, against a bar of 9% and 39% for predicting no change", "least_change_taken_as_resolved": "26%"}, "mean bond length": {"bar": "missed, with an error in a change of 2.7% among films, against a bar of 2% and 22% for predicting no change", "least_change_taken_as_resolved": "4%"}, "mean coordination number": {"bar": "missed, with an error in a change of 13% (15% among films), against a bar of 10% and 69% for predicting no change", "least_change_taken_as_resolved": "17%"}}}, "known_limit": "In the comparison with measurements, five of nine films with much La or Zr had a calculated κ of 1.6 to 1.8 times the measured one, though two of LaLuO₃ had a third too little. So a rise in κ that comes from adding either may not be real.", "atoms_in_the_cell": {"Hf": 9, "O": 71, "Ta": 10, "Zr": 14}, "density_g_per_cm3": 7.353, "youngs_modulus_gpa": 136.618, "mean_coordination": 6.364, "mean_bond_length_angstrom": 2.089, "formation_energy_ev_per_atom": -3.459, "static_dielectric_constant": 21.101, "refractive_index": 2.154, "tauc_gap_ev": 4.801, "bulk_modulus_gpa": 120.779, "shear_modulus_gpa": 52.086, "electronic_dielectric_constant": 4.474, "hse06_gap_between_levels_at_gamma_ev": 4.548, "failures": [], "structure_from_the_learned_potential": {"cubic_cell_side_angstrom": 10.979, "positions_angstrom": {"Hf": [[2.099, 5.821, 4.927], [2.867, 8.354, 9.305], [6.234, 8.362, 0.361], [7.166, 7.242, 3.403], [4.553, 4.976, 7.444], [6.171, 5.0, 9.989], [9.805, 5.869, 5.124], [2.595, 0.271, 1.72], [5.711, 0.457, 10.514]], "O": [[8.736, 0.23, 4.017], [1.291, 3.806, 1.73], [10.029, 9.134, 3.689], [5.829, 10.213, 1.3], [10.542, 8.078, 9.261], [8.206, 7.474, 5.234], [1.803, 8.609, 0.04], [7.84, 8.107, 1.754], [6.376, 10.765, 7.155], [0.211, 4.74, 4.089], [2.603, 2.012, 2.754], [6.997, 2.291, 5.715], [8.692, 0.394, 6.631], [3.026, 2.864, 10.93], [7.761, 2.905, 3.285], [9.25, 2.793, 9.303], [8.28, 8.923, 7.533], [9.416, 1.013, 1.082], [4.34, 9.174, 4.743], [6.36, 5.46, 6.058], [2.117, 6.52, 9.158], [2.707, 7.219, 3.609], [2.077, 10.064, 5.249], [1.664, 10.175, 9.061], [10.018, 9.517, 1.108], [4.48, 1.21, 8.933], [2.794, 3.76, 7.977], [9.099, 6.377, 3.235], [1.622, 8.258, 7.428], [10.29, 3.448, 0.481], [3.68, 0.158, 0.036], [9.506, 6.425, 7.066], [1.791, 1.002, 7.426], [3.126, 9.423, 2.374], [6.836, 9.332, 4.007], [6.576, 5.299, 3.296], [2.836, 5.596, 0.833], [4.272, 8.064, 10.755], [1.051, 0.652, 0.191], [1.902, 2.563, 5.203], [6.76, 6.604, 10.891], [5.784, 6.375, 8.38], [6.3, 1.814, 0.863], [5.992, 8.207, 6.594], [9.719, 0.028, 9.413], [3.793, 9.513, 7.863], [9.751, 6.165, 0.286], [0.798, 5.091, 6.524], [4.396, 0.478, 3.183], [4.441, 0.776, 5.986], [5.182, 3.148, 3.268], [4.175, 5.031, 9.546], [3.443, 6.103, 6.275], [7.062, 1.186, 9.044], [2.846, 4.361, 3.715], [8.515, 4.294, 5.193], [7.75, 4.101, 0.325], [5.273, 7.821, 2.322], [10.628, 9.835, 6.328], [8.079, 5.389, 8.957], [10.534, 1.883, 3.427], [10.288, 2.551, 6.338], [5.285, 4.384, 0.926], [4.801, 3.436, 5.884], [0.92, 2.51, 9.322], [0.106, 4.99, 9.19], [0.833, 7.659, 2.111], [6.815, 9.759, 9.879], [5.957, 3.615, 8.31], [0.89, 10.671, 2.772], [0.493, 7.245, 5.054]], "Ta": [[8.097, 10.679, 8.308], [6.536, 4.045, 4.799], [4.954, 9.699, 6.445], [6.732, 3.36, 1.758], [1.354, 10.117, 6.936], [10.332, 1.892, 10.51], [0.979, 3.186, 3.397], [5.155, 9.696, 3.099], [9.4, 4.687, 10.12], [9.997, 10.97, 2.553]], "Zr": [[2.906, 7.503, 1.474], [3.457, 3.87, 1.75], [8.913, 2.08, 5.059], [2.265, 4.515, 9.859], [7.418, 6.894, 7.309], [1.059, 2.989, 7.065], [3.852, 2.062, 4.55], [1.242, 8.74, 3.856], [2.514, 1.169, 9.525], [9.842, 7.465, 1.724], [0.065, 9.591, 10.326], [5.731, 1.849, 7.396], [0.358, 6.697, 7.941], [8.782, 9.553, 5.386]]}}, "structure_relaxed_by_dft": {"cubic_cell_side_angstrom": 10.959, "positions_angstrom": {"Hf": [[2.096, 5.809, 4.908], [2.877, 8.343, 9.282], [6.237, 8.342, 0.359], [7.141, 7.213, 3.414], [4.532, 4.972, 7.43], [6.145, 4.995, 9.971], [9.792, 5.851, 5.119], [2.598, 0.264, 1.714], [5.707, 0.46, 10.507]], "O": [[8.699, 0.218, 4.002], [1.285, 3.804, 1.726], [10.016, 9.118, 3.68], [5.843, 10.196, 1.299], [10.526, 8.057, 9.257], [8.198, 7.458, 5.233], [1.806, 8.597, 0.033], [7.821, 8.093, 1.774], [6.355, 10.743, 7.177], [0.215, 4.741, 4.076], [2.58, 2.004, 2.75], [6.971, 2.291, 5.713], [8.664, 0.401, 6.612], [3.033, 2.846, 10.92], [7.751, 2.889, 3.293], [9.256, 2.797, 9.264], [8.262, 8.902, 7.532], [9.398, 1.003, 1.066], [4.315, 9.155, 4.723], [6.328, 5.472, 6.034], [2.121, 6.509, 9.142], [2.705, 7.201, 3.588], [2.069, 10.063, 5.231], [1.663, 10.155, 9.044], [9.99, 9.488, 1.107], [4.48, 1.215, 8.921], [2.796, 3.761, 7.958], [9.068, 6.351, 3.237], [1.631, 8.242, 7.411], [10.273, 3.441, 0.486], [3.683, 0.135, 0.032], [9.493, 6.412, 7.054], [1.79, 1.009, 7.421], [3.137, 9.403, 2.358], [6.815, 9.319, 4.031], [6.566, 5.268, 3.269], [2.825, 5.578, 0.821], [4.277, 8.048, 10.736], [1.053, 0.661, 0.178], [1.89, 2.557, 5.195], [6.789, 6.598, 10.852], [5.758, 6.368, 8.366], [6.262, 1.826, 0.87], [5.977, 8.189, 6.581], [9.715, 0.036, 9.391], [3.772, 9.521, 7.841], [9.721, 6.146, 0.291], [0.796, 5.086, 6.502], [4.369, 0.478, 3.161], [4.45, 0.773, 5.965], [5.183, 3.132, 3.281], [4.163, 5.02, 9.538], [3.434, 6.109, 6.257], [7.061, 1.197, 9.047], [2.846, 4.337, 3.715], [8.485, 4.287, 5.193], [7.732, 4.079, 0.305], [5.274, 7.802, 2.321], [10.606, 9.812, 6.327], [8.062, 5.379, 8.92], [10.514, 1.854, 3.418], [10.273, 2.558, 6.303], [5.278, 4.396, 0.938], [4.784, 3.433, 5.876], [0.934, 2.529, 9.306], [0.1, 4.992, 9.177], [0.834, 7.654, 2.096], [6.817, 9.743, 9.858], [5.953, 3.621, 8.299], [0.894, 10.636, 2.742], [0.493, 7.232, 5.038]], "Ta": [[8.083, 10.659, 8.307], [6.511, 4.037, 4.805], [4.946, 9.685, 6.422], [6.728, 3.374, 1.768], [1.359, 10.104, 6.931], [10.33, 1.884, 10.491], [0.967, 3.172, 3.396], [5.149, 9.676, 3.088], [9.366, 4.668, 10.097], [9.973, 10.939, 2.549]], "Zr": [[2.892, 7.486, 1.463], [3.445, 3.857, 1.741], [8.878, 2.06, 5.052], [2.25, 4.522, 9.851], [7.41, 6.887, 7.305], [1.046, 2.997, 7.062], [3.832, 2.054, 4.538], [1.251, 8.728, 3.848], [2.527, 1.175, 9.504], [9.819, 7.434, 1.734], [0.07, 9.577, 10.315], [5.728, 1.849, 7.394], [0.359, 6.691, 7.929], [8.761, 9.529, 5.377]]}}, "run_times": ["melt and quench on the learned potential PET-MAD-S 1.6 (with VASP's single points, to correct its pressure), 6 runs (97 to 104 atoms): 3,277 to 8,104 s each on 4 vCPUs (AMD EPYC, Intel Xeon).", "r²SCAN+rVV10 relaxation in VASP, 6 runs (97 to 104 atoms): 492 to 1,084 s each on 16 vCPUs (AMD EPYC, Intel Xeon).", "r²SCAN response to a field in VASP, 4 runs (97 to 104 atoms): 888 to 2,644 s each on 16 vCPUs (AMD EPYC, Intel Xeon).", "r²SCAN+rVV10 force constants in VASP, 4 runs (97 to 104 atoms): 425 to 994 s each on 16 vCPUs (AMD EPYC, Intel Xeon).", "r²SCAN+rVV10 elastic constants in VASP, 6 runs (97 to 104 atoms): 807 to 1,318 s each on 16 vCPUs (AMD EPYC, Intel Xeon).", "HSE06 levels in VASP, 4 runs (97 to 104 atoms): 174 to 440 s each on 16 vCPUs (AMD EPYC, Intel Xeon).", "r²SCAN optical spectrum in VASP, 4 runs (97 to 104 atoms): 926 to 1,032 s each on 16 vCPUs (AMD EPYC).", "r²SCAN response to a field in VASP (again, by damped steps, as the Born charges had missed their sum rule) (100 atoms): 3,295 s on 16 vCPUs (AMD EPYC)."]}